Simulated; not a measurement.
{"material": "Fm-3m HoTe(100) on R32 Ni₃Se₂(10-11)", "family": "joints between two conductors", "design": {"substrate": "Ni3Se2", "film": "HoTe", "fit": 1}, "method": "One abrupt interface between two stoichiometric slabs in vacuum, at 0 K, with the film strained to the substrate. Indices are on the axes of each space group's standard setting. Each crystal was relaxed beforehand in r²SCAN+rVV10 in VASP. The learned potential PET-MAD ranked its faces and endings, and with D3 chose the arrangement, and but for magnetic metals and some other magnets set the film's thinning and inner displacements and each slab's far face, which DFT holds as they are. r²SCAN+rVV10 in our DFT code (PAW, 480 eV, dipole correction) relaxed up to 6 Å on each side of the interface, and the same atoms of each slab alone, for up to three pairs of endings. The values are those of the pair with the highest work of separation less the cost of its two cuts, which is the potential's less what the bare slabs gain in DFT.", "check_against_measurements": {"summary": "The works were compared with published values for 30 pairs. The 6 pairs of solid elements, whose values rest on estimated surface energies, were 0.27 J/m² off (root mean square), but the 24 of a metal on a carbide, nitride or boride, mostly measured as liquid drops and then raised by 28% (the median by which the solid metals' calculated surface energies exceed their liquids' measured surface tensions), were 1.3 J/m² too high on average, and their differences hardly beat predicting none (1.15 against 1.26 J/m²). The work functions of 41 faces, nearly all of elements, were 0.31 eV off, and 0.11 eV too low on average. Works between other compounds, and the distance, are unchecked. About a fifth of the library was added after this comparison: most of its magnets, ordered alloys and semimetals, every crystal of over 24 atoms, and those with Pr, Nd or a noble gas.", "properties": {"work of separation": {"bar": "missed, with an error in a change of 1.18 J/m², against a bar of 0.45 and 1.44 for predicting no change", "least_change_taken_as_resolved": "1.45 J/m²"}, "contact potential": {"bar": "missed, with an error in a change of 0.41 eV, against a bar of 0.30 and 0.82 for predicting no change", "least_change_taken_as_resolved": "0.45 eV"}}}, "known_limit": "Where our DFT code holds a lanthanide's 4f shell in the core, it uses pslibrary's PAW files with an added f projector. That projector was set by agreement with VASP, so a repeat in VASP isn't wholly independent.", "warnings": ["The 4f electrons of Ho are held in the core, as for a trivalent atom, by pslibrary's PAW files with an added f projector that was set by agreement with VASP.", "Nothing tests how far the two crystals would react in time, or whether this interface could be grown. Other faces, endings or oxygen contents can give very different values."], "caution": "Some of these results are doubtful; see the notes after them.", "substrate": {"formula": "Ni3Se2", "space_group": "R32", "lattice_lengths_A": [5.96, 5.96, 7.173], "face": "(10-11)", "cells_in_the_ending": 1, "outer_planes_before_relaxing": "NiSe, Ni at 1.1 Å, NiSe at 2.1 Å", "on_the_relaxed_bare_face": "each element's outermost atom lies at a depth of 0.0 Å for Se and 0.3 Å for Ni", "bare_work_function_eV": 4.63}, "film": {"formula": "HoTe", "space_group": "Fm-3m", "lattice_lengths_A": [6.089, 6.089, 6.089], "face": "(100)", "cells_in_the_ending": 1, "outer_planes_before_relaxing": "HoTe, HoTe at 3.0 Å", "on_the_relaxed_bare_face": "each element's outermost atom lies at a depth of 0.0 Å for Te and 0.8 Å for Ho", "note": "The lattice lengths are the unstrained crystal's, and the bare levels the strained film's.", "bare_work_function_eV": 3.48}, "fit": "1 cell of HoTe(100) on 1 of Ni₃Se₂(10-11), with [01-1] along [1-10-1], in 17.6 Å² and 23 atoms; the film is strained by −2.1% and −3.2% in the plane and +0.5% along its normal", "values": {"work_of_separation_J_per_m2": 1.52, "shortest_distance_across_A": 2.83, "contact_potential_eV": -1.15}, "standard_errors": {}, "definitions": {"work_of_separation_J_per_m2": "The energy to part the interface into two relaxed slabs, with the film still strained.", "shortest_distance_across_A": "The shortest distance between an atom of the substrate and one of the film.", "contact_potential_eV": "The film's work function less the substrate's, on the bare faces that join."}, "search": ["the learned potential PET-MAD, with D3's dispersion, relaxed 32 placings, and has a work of separation of 1.56 J/m² for this one", "Ni₃Se₂ ends, before relaxing and in one cell of its face, in NiSe, Ni at 1.1 Å, NiSe at 2.1 Å", "HoTe ends, before relaxing and in one cell of its face, in HoTe, HoTe at 3.0 Å", "the potential has no spin, and was given Y in place of Ho"], "other_endings": [], "bonding": "shortest distance across 2.83 Å (Ho–Ni, the film's atom first); contacts within 1.17 times their covalent radii and 0.7 Å of both atoms' shortest: Ho–Ni 11.4 per nm² at 2.83–2.86 Å, Ho–Se 11.4 per nm² at 2.95–2.96 Å", "structure": {"cell_A": [[4.19, 0.0, 0.0], [-0.048, 4.19, 0.0], [0.0, 0.0, 38.4]], "symbols": "Se Ni Ni Ni Se Se Ni Ni Ni Se Se Ni Ni Ni Se Ho Te Ho Te Ho Te Ho Te", "substrate_atoms": 15, "positions_from_the_learned_potential_A": [[0.95, 0.86, 7.17], [0.01, 2.94, 7.48], [3.05, 0.89, 8.32], [0.93, 4.16, 9.41], [2.98, 3.0, 9.44], [1.02, 1.04, 11.46], [4.1, 3.1, 11.49], [3.09, 0.99, 12.53], [0.95, 4.14, 13.57], [3.03, 3.07, 13.6], [1.08, 1.04, 15.65], [4.12, 3.09, 15.67], [3.19, 1.0, 16.82], [1.08, 4.07, 17.73], [3.18, 3.06, 17.9], [3.19, 0.1, 30.36], [1.07, 2.19, 31.23], [1.07, 2.19, 28.11], [3.19, 0.1, 27.29], [3.2, 0.11, 24.11], [1.08, 2.2, 24.59], [1.07, 1.93, 19.66], [3.14, 4.18, 21.13]], "relaxed_positions_A": [[0.95, 0.86, 7.17], [0.01, 2.94, 7.48], [3.05, 0.89, 8.32], [0.93, 4.16, 9.41], [2.98, 3.0, 9.44], [1.02, 1.04, 11.46], [4.1, 3.1, 11.49], [3.09, 0.99, 12.53], [0.95, 4.15, 13.57], [3.04, 3.07, 13.61], [1.11, 1.05, 15.64], [4.16, 3.1, 15.66], [3.2, 1.0, 16.82], [1.11, 4.11, 17.74], [3.21, 3.07, 17.89], [3.19, 0.12, 30.24], [1.07, 2.22, 31.12], [1.07, 2.22, 28.0], [3.19, 0.12, 27.18], [3.18, 0.14, 24.05], [1.06, 2.23, 24.53], [1.11, 1.99, 19.67], [3.15, 4.25, 21.1]], "largest_force_eV_per_A": 0.025}, "notes_on_the_results": {"warnings": ["The joined cell has rearranged, moving an atom of Ho in HoTe by 1.4 Å, and another search could end elsewhere.", "In the joined cell, through much of the slab of HoTe, some distances between neighbours have changed by about 0.4 Å beyond any strain, so it may no longer have the structure that is named."]}, "run_times": ["structure search with the learned potential PET-MAD and D3 (23 atoms): 75 s on 16 vCPUs (AMD EPYC).", "r²SCAN+rVV10 relaxation of a slab in our DFT code, 3 runs (8 to 23 atoms): 16 to 125 s each on 16 vCPUs (AMD EPYC).", "r²SCAN+rVV10 single point of a slab in our DFT code, 3 runs (8 to 23 atoms): 11 to 35 s each on 16 vCPUs (AMD EPYC)."]}